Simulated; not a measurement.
{"formula": "Sc5Si3", "space_group": "P6_3/mcm", "property": "core-level shift in X-ray photoemission", "of": {"line": "Si 2p", "reference": "silicon, in space group 227"}, "method": {"name": "r²SCAN without spin–orbit coupling, with a core electron lifted to the Fermi level on one atom in a supercell of 96 atoms, and the valence electrons relaxed (ΔSCF). Our own script subtracts the reference crystal's result", "program": "VASP 6.6.1, with our DFT code and pydefect 0.10.1 for a charged supercell's images", "known_error": "In our tests on 43 lines of metals it missed the measured shifts by 0.3 eV on average, and Pd's and Pt's in intermetallics were about 0.6 too high."}, "notes": ["The reference is counted from its valence band's top, so the shift is higher than it would be from its Fermi level, by up to its gap. The reference's hole is corrected for its periodic images, and that is subtracted with it.", "A positive shift is a higher binding energy than the reference's. The initial-state part is from the level's depth in the ground state, and the screening part is positive where the hole is screened less well than in the reference. Satellites, vibrations and surfaces are left out.", "The level's depth is from the crystal's own cell, and the screening part from two runs of the supercell with the same settings, with the hole and without. There the hole's atom is a species of its own, and the others may have softer PAW files.", "The reference was calculated at its measured structure."], "caution": "The crystal's structure or ground state is in some doubt; see the notes after the results.", "values": {"binding_energy_from_the_fermi_level_eV": 97.85, "binding_energy_shift_eV": -0.94, "initial_state_part_eV": -0.56, "screening_part_eV": -0.38, "counted_from": "the Fermi level", "reference_counted_from": "the valence band's top"}, "structure": {"cell": {"a": 7.889, "c": 5.833}, "sites": [["Sc", "4d", "1/3", "2/3", 0], ["Sc", "6g", 0.2421, 0, 0.25], ["Si", "6g", 0.6058, 0, 0.25]], "relaxed_in": "r²SCAN", "starting_structure": "a calculated one from the Materials Project"}, "ground_state": {"method": "r²SCAN", "program": "our DFT code", "energy_above_hull_meV_per_atom": 0, "magnetic_order": "none"}, "notes_on_the_results": {"notes": ["The remaining notes are on the crystal's structure and ground state.", "Learned potentials relaxed some other structures of this formula and put them higher, and DFT didn't calculate them, so one may still be lower."]}, "run_times": {"this_property": ["Our DFT code, r²SCAN DFPT permittivity and Born charges with their ground state (2 atoms, 9×9×9 k-mesh, 9×9×9 k-mesh for the density and further k-points of its own for the field's response): 3 s on 4 vCPUs (AMD EPYC).", "pydefect, image-charge correction: 2 s on 4 vCPUs (AMD EPYC).", "Its runs, timed or not, include those on its reference."]}}